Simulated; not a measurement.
{"formula": "C12H8Cu3N14O6", "space_group": "P-1", "property": "refractive index and optical absorption", "method": {"name": "r²SCAN+rVV10 by independent particles, moved to HSE06's gap, without excitons, local fields, phonons or spin–orbit coupling", "program": "dft", "known_error": "We have no test on magnets, and in our tests on 54 other crystals with direct gaps over 1.2 eV, it missed the refractive index measured below the gap by 3% on average."}, "notes": ["The onsets share the error of HSE06's gap. In our tests on nine magnetic oxides of copper, HSE06's gap was always wider than the measured one, by 1.4 eV on average.", "Coordinates of k are in the reciprocal axes of the conventional cell.", "The remaining notes are on the crystal's structure and ground state.", "r²SCAN makes azides too stable beside N₂. So an azide can seem stable though the real one would release energy by giving off N₂.", "Without a U, the gap in r²SCAN+rVV10 of a compound with moments on an open d shell can be several times too narrow.", "r²SCAN+rVV10 can choose the wrong magnetic order, or give one to a crystal that really has none."], "caution": "Some of these results are doubtful; see the notes after them.", "values": {"refractive_index_at_long_wavelengths": 1.88, "electronic_permittivity": 3.53, "refractive_index_at_589_nm": 1.95, "refractive_index_at_589_nm_by_polarisation": {"at 30° from a": 1.7, "at 49° from b": 1.94, "at 42° from b": 2.18}, "birefringence_at_long_wavelengths": 0.42, "birefringence_at_589_nm": 0.481, "abbe_number": 15, "onset_of_direct_absorption_at_1_per_μm_eV": 3.2, "onset_above_band_gap_eV": 0.51, "onset_of_direct_absorption_at_10_per_μm_eV": 3.34, "direct_absorption_at_589_nm_per_μm": 0, "efficiency_of_an_ideal_solar_cell_0.5_μm_thick_by_direct_absorption_percent": 2.3}, "structure": {"cell": {"a": 5.18, "b": 10.263, "c": 10.386, "alpha": 115.98, "beta": 102.43, "gamma": 93.64}, "sites": [["Cu", "1a", 0, 0, 0], ["Cu", "2i", 0.4866, 0.8026, 0.9033], ["C", "2i", 0.0583, 0.344, 0.2589], ["C", "2i", 0.031, 0.2593, 0.5378], ["C", "2i", 0.0478, 0.5143, 0.7053], ["C", "2i", 0.0816, 0.6142, 0.4228], ["C", "2i", 0.2709, 0.2623, 0.6307], ["C", "2i", 0.3916, 0.3898, 0.7593], ["O", "2i", 0.1129, 0.7763, 0.7987], ["O", "2i", 0.3045, 0.3519, 0.2933], ["O", "2i", 0.4058, 0.6287, 0.922], ["N", "2i", 0.035, 0.6868, 0.1095], ["N", "2i", 0.0611, 0.2272, 0.9161], ["N", "2i", 0.1684, 0.1349, 0.9392], ["N", "2i", 0.2812, 0.5121, 0.7939], ["N", "2i", 0.371, 0.0249, 0.1181], ["N", "2i", 0.4079, 0.028, 0.2387], ["N", "2i", 0.4441, 0.0258, 0.3501], ["H", "2i", 0.0655, 0.8396, 0.5642], ["H", "2i", 0.2691, 0.6107, 0.491], ["H", "2i", 0.3668, 0.1667, 0.6047], ["H", "2i", 0.4259, 0.5984, 0.1598]], "relaxed_in": "r²SCAN+rVV10", "starting_structure": "a measured one from the Crystallography Open Database"}, "ground_state": {"method": "r²SCAN+rVV10", "program": "dft", "energy_above_hull_meV_per_atom": 440, "magnetic_order": "ferromagnetic", "kind_of_order_is_decided_in_this_method": false}, "notes_on_the_results": {"notes": ["Every transition is moved up by 1.72 eV, which makes the least direct gap 3.18 eV, as in HSE06. The band gap in HSE06 is 2.69 eV, and without a phonon or the flip of a spin nothing is absorbed between the two.", "The transition across r²SCAN+rVV10's least direct gap, at the zone-boundary point k = (0, 0.5, −0.5), is forbidden or nearly so: its Kane energy 2|p|²/m is under 0.01 eV. The first transition at that point whose mean Kane energy is 1 eV or more lies 1.95 eV higher.", "Some polarisation reaches 1 per μm at 3.19 eV, and at 3.31 eV all of them do, a spread of 0.12 eV. The first polarisation lies at 29° from b and the last at 26° from a, 79° apart.", "Up to 10 eV, the mean ε₂, smoothed by 0.1 eV, has 5 peaks, of which the lowest in energy and the most prominent are 1.5 at 3.9 eV, 2.7 at 5.3 eV, 4.3 at 6.1 eV and 4.1 at 6.6 eV.", "Sunlight (AM1.5G) offers 4.1 mA/cm² above the band gap of 2.69 eV, of which a film 500 nm thick on a mirror, with no reflection at its front, absorbs 1.1 by direct transitions. With only the radiative loss of a perfect absorber with that gap, a film's efficiency would be 2.3%. That is as uncertain as the absorption near the edge.", "The shift exceeds the gap that it corrects, so the strength of the absorption near the edge is uncertain. Where that absorption is strong, the index is uncertain too, even at long wavelengths. In a magnet one shift for all transitions is crude, and those within an ion's own shell, which colour many such crystals, are missing. Local fields would lower the index and the absorption most for light polarised perpendicular to its chains.", "The remaining notes are on the crystal's structure and ground state.", "Its volume ends 6% smaller than in the measured structure from which it began. The calculation leaves out thermal and zero-point expansion.", "The magnetic order is undecided, since the lowest states are too close to rank with confidence.", "The gap depends on the order: in r²SCAN+rVV10 and on the same k-points, another state, with opposed spins and no net moment, has a gap that is 0.06 eV wider."]}, "run_times": {"this_property": ["HSE06 single point with band energies (43 atoms, 16 k-points, bands at 4 k-points, spin-polarised): 92 s on 16 vCPUs (Intel Xeon).", "r²SCAN+rVV10 single point with independent-particle optics (43 atoms, 96 k-points, 222 bands, k·p interpolation between the k-points, spin-polarised): 4.8 min on 16 vCPUs (Intel Xeon).", "r²SCAN+rVV10 single point with independent-particle optics (43 atoms, 96 k-points, 1 k-point for the optics, 53 empty bands, spin-polarised): 3.4 min on 16 vCPUs (Intel Xeon).", "Together these used 2.6 vCPU-hours."]}}